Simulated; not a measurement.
{"formula": "SrGeSe2", "space_group": "C2/c", "property": "spin–orbit splittings at the band edges", "method": {"name": "r²SCAN with spin–orbit coupling", "program": "dft", "known_error": "In our tests on 11 semiconductors with no atom heavier than tellurium, r²SCAN's split-off energies were typically 5% under the measured ones (in Carrier and Wei, arXiv:cond-mat/0403409), while its gaps are usually too narrow, and its spin splittings have had only one test against measurement (Sakano et al., arXiv:1205.3005)."}, "notes": ["The bands, and so the gap, were made self-consistent with spin–orbit coupling, with no atom moved.", "The crystal has an inversion, which with time reversal keeps every level twofold, so no band's spins are split.", "Coordinates of k are in the reciprocal axes of the conventional cell.", "The remaining notes are on the crystal's structure and ground state.", "The gap in r²SCAN+rVV10 is typically 20 to 30% too narrow, by our tests."], "structure": {"cell": {"a": 8.542, "b": 8.801, "c": 7.221, "beta": 123.76}, "sites": [["Sr", "4e", 0, 0.1305, 0.25], ["Ge", "4e", 0, 0.5868, 0.25], ["Se", "8f", 0.2224, 0.3998, 0.2384]], "relaxed_in": "r²SCAN+rVV10", "starting_structure": "a calculated one from the Alexandria database"}, "values": {"r²SCAN_gap_without_the_coupling_eV": 1.55, "r²SCAN_gap_with_the_coupling_eV": 1.54, "valence_top_at": "zone-boundary point k = (0, 1, 0)", "conduction_bottom_at": "near k = (0.96, 0, −0.58)", "valence_spin_splitting_meV": 0, "valence_spin_splitting_coefficient_α_eV_Å": 0, "conduction_spin_splitting_meV": 0, "conduction_spin_splitting_coefficient_α_eV_Å": 0}, "ground_state": {"method": "r²SCAN+rVV10", "program": "dft", "energy_above_hull_meV_per_atom": 87, "magnetic_order": "none"}, "notes_on_the_results": {"notes": ["Without the coupling, neither edge is a threefold level that lies clear of the other bands, so no split-off energy is given.", "The remaining notes are on the crystal's structure and ground state.", "Another structure of this formula, one from OQMD in space group Pmc2_1, lies 45 meV per atom below the crystal."]}, "run_times": {"this_property": ["r²SCAN single point, 2 runs (8 atoms): 6 s (45 k-points) and 18 s (180 k-points) on 4 vCPUs (AMD EPYC).", "r²SCAN single point with band energies, 4 runs (8 atoms, 45 k-points): from 9 s (bands at 20 k-points) to 17 s (bands at 107 k-points) on 4 vCPUs (AMD EPYC), summing to 47 s.", "r²SCAN+SOC single point with band energies (8 atoms, 45 k-points, with a search for the band edges over many further k-points): 18 s on 16 vCPUs (AMD EPYC).", "Together these used 9.5 vCPU-minutes."]}}